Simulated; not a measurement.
{"formula": "Cu2GaAlSe2S2", "space_group": "C2", "property": "point defect", "of": {"defect": "Si on Ga's site"}, "method": {"name": "r²SCAN supercell at one k-point, searched from several starting structures in PBEsol, corrected for its size, and set against HSE06's band edges", "program": "VASP 6.6.1, with our DFT code for the band edges and the permittivity, and pydefect 0.10.1 for the correction"}, "notes": ["Charges from +1 to −1 were calculated, in a supercell of 48 atoms whose images lie 10.2 Å apart. There, at one mean-value k-point, away from Γ, VASP relaxed ten defect structures with PBEsol, and then, with r²SCAN, the best at each charge that the defect held. A relaxation stops, often at its first step in the second functional, once it is predicted to gain under 4 meV more in the first or 8 meV in the second, and that gain is counted. One that runs out of steps may have up to 50 meV left. The size correction (after Kumagai and Oba) uses a static permittivity of 9.2 to 9.9 by axis.", "Only the nearest neighbours are listed, so longer bonds may be left out.", "The remaining notes are on the crystal's structure and ground state.", "r²SCAN puts Cu's and Ag's filled d levels too high, so such a compound's gap is typically 0.6 to 1.1 eV too narrow, and can close."], "caution": "Some of these results are doubtful; see the notes after them.", "values": {"host_band_gap_eV": 2.17, "stable_charges": [1, -1], "further_charges_may_be_stable": true, "transition_levels": [{"charges": "+1/-1", "above_valence_band_eV": 1.92, "below_conduction_band_eV": 0.25}], "formation_energy_with_fermi_level_at_valence_band_top_eV": {"+1": -0.46, "0": 1.52, "-1": 3.39}, "formation_energy_with_fermi_level_in_mid_gap_eV": 0.63, "growth_for_these_energies": {"favours_the_defect": "most", "chemical_potentials_from_elements_at_0_K_eV": {"Si": -0.3, "Ga": -1.02}, "in_equilibrium_with": ["the phases into which the crystal would decompose, in its place", "solid CuGaSe₂ from the Materials Project", "solid Cu₄Si from our own calculations", "solid SiSe₂ from the Materials Project", "solid Cu₃SiSe₄ from OQMD"]}, "capture_of_a_carrier": {"charge_before": -1, "captures": "hole", "zero_phonon_line_eV": 1.87, "relaxation_energy_eV": 0.73, "mean_phonon_energy_meV": 16, "huang_rhys_factor": 44.7, "classical_barrier_to_nonradiative_capture_eV": 0.45, "emission_peak_if_radiative_eV": 1.14, "emission_width_at_300_K_eV": 0.46}}, "structure": {"cell": {"a": 7.705, "b": 10.788, "c": 5.462, "beta": 135.1}, "sites": [["Cu", "2a", 0, 0, 0], ["Cu", "2b", 0, 0.2795, 0.5], ["Ga", "2a", 0, 0.5131, 0], ["Al", "2b", 0, 0.7711, 0.5], ["Se", "4c", 0.2442, 0.1417, 0.9971], ["S", "4c", 0.249, 0.8897, 0.5072]], "relaxed_in": "r²SCAN", "starting_structure": "a calculated one from the Materials Project"}, "ground_state": {"method": "r²SCAN", "program": "our DFT code", "energy_above_hull_meV_per_atom": 30, "magnetic_order": "none"}, "notes_on_the_results": {"notes": ["Aligned by the mean electrostatic potential, HSE06's valence-band top lies 0.70 eV below r²SCAN's, and its conduction-band bottom 0.13 eV above r²SCAN's, whose gap is 1.34 eV with the supercell's settings. Unless it is said below, a deep level stays put while those edges move, so its depth changes by that edge's shift.", "The level (+1/−1) takes more than one electron at once, but there the charge 0 lies 0.05 eV higher, so near that a negative U isn't shown.", "At a charge of +1, it has 2 S at 2.18 Å and 2 Se at 2.31 Å, where Ga had 2 S at 2.32 Å and 2 Se at 2.40 Å. At a charge of −1, it has 2 S at 2.29 to 2.36 Å, 1 Se at 2.42 Å, 2 Cu at 2.59 to 2.73 Å and 1 Al at 2.72 Å, where Ga had 2 S at 2.32 Å and 2 Se at 2.40 Å (of which 1 Se is now 3.67 Å away), and lies 1.4 Å off the site.", "These energies put the crystal 30 meV per atom above its competing phases of other formulas, which is within the functional's error, so it is taken as level with them, which narrows the chemical potentials' range or fixes them.", "At a charge of −1 the defect can capture a hole from the valence-band top, which frees 1.87 eV. The atoms then move, by 8.2 amu^½ Å in mass-weighted distance, and give 0.73 eV to phonons, so the emission peaks at 1.14 eV. Of that relaxation, 0.05 eV is the correction for the cell's size, mostly for the ions' polarisation beyond it. The motion and its forces are only those within the cell. By the forces that set off that motion, the phonons' mean energy is 16 meV, and so the Huang–Rhys factor is 45. That makes the band 0.26 eV wide at half its height in the cold, and 0.46 eV at 300 K. The two states' parabolas cross 0.45 eV up, which is the classical barrier to capture without light. Any error in HSE06's gap passes into these energies. This capture is at the level (0/−1), 1.87 eV above the valence-band top and 0.30 eV below the conduction-band bottom. That isn't among the levels above, since the state at a charge of 0 misses being stable by 0.05 eV where it comes nearest. In that state, with one unpaired electron and 63% of the atoms' spin on one Si and two S, it has 2 S at 2.33 Å and 2 Se at 2.42 Å, where Ga had 2 S at 2.32 Å and 2 Se at 2.40 Å. Stiff modes rule the phonons' mean energy, so the Huang–Rhys factor is a lower bound. In our tests in GaN, this method's emission peaks were 0.15 to 0.9 eV too low.", "These further numbers aren't settled. At a charge of 0 the search for a trapped electron found one that is bound by 0.34 eV, but only 24% of it lies on its leading atom. The distortion that traps the electron costs 0.57 eV, so that its light would peak at 1.26 eV.", "With the Fermi level less than 0.46 eV above the valence-band top its energy is below zero, so it would form until it had pushed the Fermi level back."], "on_the_method": {"known_error": "Twenty donors' levels were 0.15 eV from measured ones on average, but the seven deeper than 0.1 eV were 0.4 off and the worst 1.4; formation energies were 0.5 eV off for Schottky and Frenkel pairs, nearly all in halides, and a like calculation of neutral oxygen vacancies was 0.8 eV off."}}, "run_times": {"this_property": ["Our DFT code, r²SCAN single point (8 atoms, 75 k-points): 11 s on 4 vCPUs (Intel Xeon 6975P-C).", "Our DFT code, HSE06 single point with band energies (8 atoms, 112 k-points, bands at 3 k-points): 2.0 min on 16 vCPUs (AMD EPYC).", "Our DFT code, r²SCAN single point with band energies (8 atoms, 128 k-points, bands at 4 k-points): 14 s on 4 vCPUs (AMD EPYC).", "Our DFT code, r²SCAN DFPT Γ-point phonons, permittivity and Born charges with their ground state (8 atoms, 128 k-points, further k-points of its own for the field's response): 93 s on 16 vCPUs (AMD EPYC).", "pydefect, finite-size charge corrections, 13 runs: 2 to 3 s each on 4 vCPUs (AMD EPYC), summing to 35 s.", "Its runs, timed or not, include those on the perfect crystal, and any on an element, but not those behind its hull of competing phases."]}}